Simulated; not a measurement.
{"formula": "SrTaO2N", "space_group": "Cc", "property": "Bader charges", "method": {"name": "r²SCAN, with Bader's analysis of the density", "program": "our DFT code", "known_error": "In our tests on over 100 crystals, our DFT code's and VASP's mean charges of an element differed by 0.01 e in the median, and by about 0.3 e at most, in perchlorates, where our DFT code's match a calculation with all the electrons."}, "notes": ["A Bader charge is not an oxidation state: in a salt it's usually smaller, and in an alloy it also counts how the atoms share the space.", "Our own script averages the atoms' charges, and gives any maximum of the density on a bond between two like atoms of a non-metal or metalloid to those atoms.", "The values leave out spin–orbit coupling.", "The remaining notes are on the crystal's structure and ground state.", "The gap in r²SCAN is typically 20 to 30% too narrow, by our tests."], "structure": {"cell": {"a": 8.088, "b": 8.171, "c": 7.943, "beta": 90.11}, "sites": [["Sr", "4a", 0, 0.0032, 0], ["Sr", "4a", 0.0132, 0.4965, 0.4959], ["Ta", "4a", 0.247, 0.2464, 0.7477], ["Ta", "4a", 0.2635, 0.2361, 0.2453], ["O", "4a", 0.0186, 0.2619, 0.2043], ["O", "4a", 0.2301, 0.2594, 0.4925], ["O", "4a", 0.2748, 0.4955, 0.7422], ["O", "4a", 0.3022, 0.2564, 0.9928], ["N", "4a", 0.0144, 0.2518, 0.7762], ["N", "4a", 0.2607, 0.0016, 0.2427]], "relaxed_in": "r²SCAN", "starting_structure": "a calculated one from the Open Quantum Materials Database"}, "values": {"mean_charges_e": {"Sr": 1.6, "Ta": 2.82, "O": -1.38, "N": -1.66}, "mean_basin_volumes_Å3": {"Sr": 15.9, "Ta": 9.3, "O": 13.0, "N": 14.4}}, "ground_state": {"method": "r²SCAN", "program": "our DFT code", "energy_above_hull_meV_per_atom": 0, "magnetic_order": "none"}, "notes_on_the_results": {"notes": ["The remaining notes are on the crystal's structure and ground state.", "The crystal's relaxation began in space group P1 with 20 atoms in the primitive cell, and ended within 0.03 Å of the higher symmetry of space group Cc."]}, "run_times": {"this_property": ["Our DFT code, r²SCAN single point with Bader charges (20 atoms, 150 k-points): 16 s on 16 vCPUs (AMD EPYC)."]}}